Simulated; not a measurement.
{"fragment": "Cl", "formula": "Cl", "covered_by": "Co*, 6 in the cell, or 5.4 a nm²", "face": "CoSi₂(111)", "about": "Part of a network of reactions for the thermal atomic layer deposition of CoSi2 on itself. The slab was cut from the crystal at rev-vdW-DF2's lattice (a = 5.349 Å), and is 10.7 Å thick, with its lowest 50% of atoms held and Si outermost. In rev-vdW-DF2 it had the lowest surface energy of 18 endings of 9 low-index faces that aren't polar, each in its smallest cell, at chemical potentials midway between those of the film's equilibria with its two neighbouring solids. In rev-vdW-DF2's tests of this slab with Cl, CO and an adatom, a finer k-mesh than the energies' moved an energy of adsorption by up to 0.02 eV (1.6%), a wider cell (where the site was the same) by 0.01 eV (1.2%), and more held layers by 0.09 eV (7.5%), where the percentages are of those energies' mean size.", "method": "Plane-wave PAW DFT in our DFT code. rev-vdW-DF2 made the structures and vibrations, from starts that learned potentials proposed, and r²SCAN+rVV10, optB88-vdW and RPBE are single points on those structures. optB88-vdW is close kin to rev-vdW-DF2, so their agreement shows little. RPBE has no dispersion, so it binds large fragments too weakly, to the slab and to each other. A star marks what is adsorbed. Energies are electronic, with no zero-point energy unless they say so. PET-MAD ran with D3 dispersion. The slab is Co36Si72, with its lowest 54 atoms held, in a cell of 1.12 nm² by 27.5 Å, with a dipole correction. Its k-mesh is 2×2 shifted for structures and 3×3 shifted for energies, which are extrapolated from a Gaussian smearing of 0.2 eV. Each energy had a search for lower electronic states. rev-vdW-DF2's also tested for a magnet, and the other methods have spin only where it found one. But r²SCAN+rVV10, which favours magnets, was tried with spin on this layer in any case. In a bond or a structure the slab's atoms are marked (s) and the layer's (l), and z is from the slab's highest atom under the layer alone. Atoms count as bonded within 1.22 times the sum of their covalent radii plus 0.1 Å, and hollows of different stacking aren't told apart. Wavenumbers are with the slab held still, so by the reduced mass the stretch of a bond to one of its atoms is too low, by up to about half where that atom is much the lighter. The layer is held still too, so the stretch of a heavy atom's bond to one of its light atoms can be several times too low. The layer serves as the surface. Its atoms stay near their places in the lowest arrangement found in which all touch the slab, and none of the slab's moves by over about 1.8 Å. Each energy is taken against that layer alone. Whatever the equation names is added to the whole layer. Whether such a layer would form, or last at a process's temperature, isn't tested here.", "the_layer_alone_in_rev-vdW-DF2": {"copies_by_their_bonds": {"Co to 3 Co and 4 Si": 6}}, "known_errors": ["Against 9 binding energies of H, O and small molecules on Ru, Rh and Ir, derived from measurements, the mean absolute error was 0.33 eV (29% of the mean size) in rev-vdW-DF2, 0.49 (43%) in r²SCAN+rVV10, 0.33 (29%) in optB88-vdW and 0.29 (25%) in RPBE. In rev-vdW-DF2, all of them were too strong. RPBE's error is mostly that of NH₃ and two alkanes, which it binds too weakly or not at all. In rev-vdW-DF2, 7 differences between them of over 0.2 eV (0.61 on average) were 25% off, and 100% had the right sign. So rev-vdW-DF2 missed our pass mark (0.2 eV and 25%, with differences under 50% off and 85% right in sign). Trends between faces are barely tested. No measured case had a halogen, a precursor or a large ligand, or was on Mo or a compound.", "That check is of clean faces. Among spectators only two values were checked, water's binding among O on Ru and CO's barrier to burning among O on Rh (with 0.44 of a layer, against the measured 0.5), and the mean absolute error was 0.18 eV (20% of the mean size) in rev-vdW-DF2, 0.33 (37%) in r²SCAN+rVV10, 0.18 (21%) in optB88-vdW and 0.27 (30%) in RPBE. These are too few for a pass.", "A lower arrangement may exist. A fragment that is no step's reactant has seldom had such a start.", "Of 161 random states and tops on covered faces, a search twice as long from another seed found one lower by over 0.1 eV for 29 (18%), by 1.12 eV at most, and only a higher one for 25. It found one for 1 of the 2 that had none.", "In 14 random cases with no spin in the narrower cells, VASP's r²SCAN+rVV10 gave the saddles' heights over their two ends within 0.008 eV of this program's on average (1.0% of their mean size), and 0.04 eV at worst."], "search": "The learned potential PET-MAD relaxed 32 starts. Another learned potential relaxed the lowest again, with more starts. DFT relaxed 5 of the proposed structures.", "reaction": "Cl(g) → Cl*", "its_energy_eV": {"covered": {"rev-vdW-DF2": -3.41, "r²SCAN+rVV10": -3.54, "optB88-vdW": -3.4, "RPBE": -2.94, "range": "0.60 eV, 18% of their mean size (0.14 eV without RPBE)", "signs": "agree"}, "clean": {"rev-vdW-DF2": -3.22, "r²SCAN+rVV10": -3.37, "optB88-vdW": -3.16, "RPBE": -2.75}}, "rise_from_the_clean_face_eV": {"rev-vdW-DF2": -0.19, "r²SCAN+rVV10": -0.17, "optB88-vdW": -0.24, "RPBE": -0.2, "range": "0.07 eV, 35% of their mean size (0.07 eV without RPBE)", "signs": "agree"}, "in_rev-vdW-DF2": {"bonded": "Cl to 2 Co", "bonded_on_the_clean_face": "Cl to 1 Co and 1 Si", "bonds_to_the_slab_Å": {"Cl1–Co(l)": [2.36, 2.36]}, "bader_charge_e": -0.51, "work_function_eV": {"the_layer_alone": 4.79, "with_it": 5.04}, "wavenumbers_cm-1": "67 131 198", "structure_Å": "Cl1 0.00 0.00 2.03; Co(l) -0.83 -1.51 0.41; Co(l) 0.89 1.47 0.41"}, "doubts": ["Some of these results are doubtful; see the notes after them."], "notes_on_the_results": {"doubts": ["Cl* has a moment in r²SCAN+rVV10 that differs from rev-vdW-DF2's by over 2 μB, so that energy may include the slab's own magnetism.", "The layer alone has a moment in r²SCAN+rVV10 that differs from rev-vdW-DF2's by over 2 μB, so that energy may include the slab's own magnetism."]}, "run_times": ["a search for a fragment's layers with the learned potential PET-MAD (134 atoms): 1,951 s on 16 vCPUs (AMD EPYC).", "anneals by molecular dynamics, and relaxations with a learned potential, and not DFT (114 atoms): 98 s on one shared H100.", "relaxations with a learned potential, and not DFT, 2 runs (114 to 115 atoms): 1 to 5 s each on one shared H100.", "rev-vdW-DF2 relaxation of a slab in our DFT code, 10 runs (114 to 115 atoms): 58 to 882 s each on 16 vCPUs (AMD EPYC, Intel Xeon).", "rev-vdW-DF2 single point on a slab in our DFT code, with a search for lower electronic states, 4 runs (114 to 115 atoms): 68 to 1,115 s each on 16 vCPUs (AMD EPYC, Intel Xeon).", "a search for a fragment's poses with the learned potential PET-MAD (115 atoms): 78 s on 16 vCPUs (Intel Xeon).", "r²SCAN+rVV10 single point on a slab in our DFT code, with a search for lower electronic states, 2 runs (114 to 115 atoms): 168 to 173 s each on 16 vCPUs (AMD EPYC).", "optB88-vdW single point on a slab in our DFT code, with a search for lower electronic states, 2 runs (114 to 115 atoms): 67 to 90 s each on 16 vCPUs (AMD EPYC, Intel Xeon).", "RPBE single point on a slab in our DFT code, with a search for lower electronic states, 2 runs (114 to 115 atoms): 50 to 55 s each on 16 vCPUs (AMD EPYC).", "r²SCAN+rVV10 single point on a slab in our DFT code, with a search for lower electronic states, 2 runs (114 to 115 atoms): 503 to 832 s each on 32 vCPUs (Intel Xeon).", "rev-vdW-DF2 force constants of an adsorbate by finite differences in our DFT code (115 atoms): 140 s on 16 vCPUs (Intel Xeon)."]}